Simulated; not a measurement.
{"formula": "Ta2S", "space_group": "Pbcm", "property": "phonon spectrum", "method": {"name": "harmonic phonons by finite displacements in r²SCAN", "program": "The DFT code for the forces and phonopy 4.13 for the interpolation, with our own scripts for the force constants and sums", "known_error": "In our tests on crystals that r²SCAN makes metals without moments, the entropy at 298 K was typically 2% from the measured one and at worst 13% too low (13 crystals), the highest optical frequency at Γ, without any longitudinal shift, typically 4% and at worst 14% (14), and the zone's boundary wasn't tested."}, "notes": ["The force constants are from frozen waves at 8 distinct wavevectors, on a superlattice that is at least 11 Å across.", "The electrons are smeared by 0.15 eV, which weakens any anomaly that comes from the Fermi surface.", "The sums over the modes are given whether or not the crystal survives to each temperature, and leave out anharmonicity, thermal expansion and the electrons' part.", "The k-points can move a metal's low modes far: in our tests a denser mesh raised one by half in one metal, and made a large imaginary one real in another.", "An instability that the Fermi surface causes between the calculated wavevectors could be missed, as could a weak one to a uniform strain.", "The Debye temperature is that of a Debye spectrum with the same mean frequency, and can lie far from the usual one, which rests on the sound waves.", "The dispersion's lines are in the reciprocal axes of the conventional cell, and run from Γ up to the wave that doubles the primitive cell. A point with * is interpolated, which is least sure for the lowest branches, and can make a real mode imaginary. Only the lowest and the highest modes are listed, and … stands for the rest.", "Wavevectors q are in the reciprocal axes of the conventional cell.", "The values leave out spin–orbit coupling."], "structure": {"cell": {"a": 7.387, "b": 5.616, "c": 15.252}, "sites": [["Ta", "4d", 0.0088, 0.1329, 0.25], ["Ta", "4d", 0.3498, 0.8718, 0.25], ["Ta", "8e", 0.0956, 0.6045, 0.5908], ["Ta", "8e", 0.2822, 0.1043, 0.6544], ["S", "4c", 0.1778, 0.25, 0], ["S", "8e", 0.4126, 0.7334, 0.5982]], "relaxed_in": "r²SCAN", "starting_structure": "a measured one from the Crystallography Open Database"}, "values": {"has_imaginary_modes": false, "highest_frequency_cm-1": 392, "optical_frequencies_at_gamma_cm-1": [40, 43, 59, 66, 73, 86, 90, 91, 91, 94, 99, 101, 103, 105, 105, 108, 108, 110, 112, 113, 115, 116, 116, 118, 119, 119, 120, 121, 121, 123, 124, 125, 127, 127, 129, 130, 133, 133, 138, 138, 139, 139, 141, 142, 143, 144, 145, 145, 146, 150, 150, 154, 156, 156, 159, 161, 162, 162, 163, 169, 171, 172, 177, 191, 194, 195, 199, 234, 236, 245, 248, 257, 261, 268, 269, 280, 280, 283, 286, 289, 291, 294, 307, 311, 323, 328, 334, 334, 335, 335, 337, 337, 345, 347, 350, 351, 354, 377, 380, 380, 382, 383, 385, 389, 392], "frequencies_at_zone_boundary_cm-1": {"q = (0, 0, 1/2)": [23, 23, 27, 27, 45, 45, 74, 74, 82, 82, 92, 92, 100, 100, 103, 103, 107, 107, 109, 109, 109, 109, 112, 112, 115, 115, 119, 119, 120, 120, 120, 120, 125, 125, 128, 128, 128, 128, 131, 131, 135, 135, 137, 137, 141, 141, 142, 142, 143, 143, 146, 146, 152, 152, 152, 152, 157, 157, 162, 162, 162, 162, 171, 171, 174, 174, 194, 194, 195, 195, 235, 235, 247, 247, 258, 258, 269, 269, 280, 280, 284, 284, 291, 291, 302, 302, 314, 314, 332, 332, 334, 334, 338, 338, 341, 341, 347, 347, 354, 354, 378, 378, 381, 381, 384, 384, 391, 391], "q = (1/2, 0, 0)": [42, 48, 63, 66, 67, 70, 71, 73, 76, 87, 87, 91, 92, 98, 98, 103, 103, 108, 108, 108, 111, 111, 114, 115, 116, 117, 119, 120, 123, 123, 123, 127, 127, 128, 128, 130, 131, 132, 133, 135, 135, 136, 138, 140, 140, 142, 142, 144, 144, 145, 150, 150, 150, 151, 152, 154, 154, 154, 156, 160, 160, 163, 166, 170, 171, 174, 186, 187, 190, 194, 235, 237, 246, 249, 256, 257, 266, 268, 279, 280, 283, 287, 288, 291, 297, 306, 312, 323, 328, 332, 333, 333, 334, 342, 343, 343, 346, 348, 352, 353, 376, 377, 377, 381, 382, 384, 387, 390], "q = (1/2, 0, 1/2)": [53, 53, 55, 55, 66, 66, 73, 73, 88, 88, 92, 92, 93, 93, 95, 95, 106, 106, 111, 111, 113, 113, 113, 113, 118, 118, 118, 118, 122, 122, 124, 124, 127, 127, 128, 128, 133, 133, 134, 134, 137, 137, 139, 139, 142, 142, 142, 142, 143, 143, 150, 150, 150, 150, 152, 152, 155, 155, 158, 158, 161, 161, 170, 170, 171, 171, 188, 188, 190, 190, 236, 236, 248, 248, 256, 256, 267, 267, 279, 279, 284, 284, 290, 290, 304, 304, 313, 313, 330, 330, 333, 333, 340, 340, 342, 342, 347, 347, 353, 353, 377, 377, 379, 379, 383, 383, 389, 389], "q = (0, 1/2, 0)": [54, 54, 67, 67, 75, 75, 78, 78, 92, 92, 93, 93, 93, 93, 98, 98, 102, 102, 111, 111, 113, 113, 115, 115, 117, 117, 119, 119, 120, 120, 122, 122, 126, 126, 128, 128, 128, 128, 131, 131, 132, 132, 134, 134, 138, 138, 140, 140, 141, 141, 145, 145, 150, 150, 153, 153, 155, 155, 159, 159, 181, 181, 181, 181, 182, 182, 188, 188, 196, 196, 196, 196, 249, 249, 251, 251, 277, 277, 278, 278, 300, 300, 303, 303, 305, 305, 311, 311, 316, 316, 323, 323, 335, 335, 336, 336, 338, 338, 346, 346, 382, 382, 384, 384, 390, 390, 391, 391], "q = (0, 1/2, 1/2)": [65, 65, 65, 65, 72, 72, 72, 72, 92, 92, 92, 92, 98, 98, 98, 98, 106, 106, 106, 106, 114, 114, 114, 114, 119, 119, 119, 119, 121, 121, 121, 121, 125, 125, 125, 125, 129, 129, 129, 129, 135, 135, 135, 135, 138, 138, 138, 138, 144, 144, 144, 144, 152, 152, 152, 152, 156, 156, 156, 156, 181, 181, 181, 181, 186, 186, 186, 186, 196, 196, 196, 196, 250, 250, 250, 250, 277, 277, 277, 277, 303, 303, 303, 303, 308, 308, 308, 308, 316, 316, 316, 316, 336, 336, 336, 336, 343, 343, 343, 343, 383, 383, 383, 383, 390, 390, 390, 390], "q = (1/2, 1/2, 0)": [70, 70, 81, 81, 81, 81, 82, 82, 87, 87, 91, 91, 98, 98, 103, 103, 105, 105, 108, 108, 112, 112, 115, 115, 118, 118, 118, 118, 121, 121, 121, 121, 125, 125, 130, 130, 131, 131, 132, 132, 133, 133, 137, 137, 139, 139, 140, 140, 145, 145, 146, 146, 151, 151, 153, 153, 155, 155, 164, 164, 175, 175, 177, 177, 180, 180, 185, 185, 192, 192, 194, 194, 249, 249, 250, 250, 276, 276, 276, 276, 301, 301, 303, 303, 306, 306, 311, 311, 317, 317, 323, 323, 335, 335, 337, 337, 338, 338, 345, 345, 380, 380, 381, 381, 390, 390, 390, 390], "q = (1/2, 1/2, 1/2)": [74, 74, 74, 74, 82, 82, 82, 82, 92, 92, 92, 92, 99, 99, 99, 99, 107, 107, 107, 107, 113, 113, 113, 113, 119, 119, 119, 119, 120, 120, 120, 120, 126, 126, 126, 126, 130, 130, 130, 130, 136, 136, 136, 136, 142, 142, 142, 142, 144, 144, 144, 144, 152, 152, 152, 152, 160, 160, 160, 160, 176, 176, 176, 176, 183, 183, 183, 183, 193, 193, 193, 193, 250, 250, 250, 250, 276, 276, 276, 276, 303, 303, 303, 303, 308, 308, 308, 308, 317, 317, 317, 317, 337, 337, 337, 337, 342, 342, 342, 342, 381, 381, 381, 381, 390, 390, 390, 390]}, "dispersion_cm-1": {"(ζ, 0, 0)": {"ζ = 0": [0, 0, 0, 40, 43, 59, 66, 73, 86, 90, 91, 91, 94, 99, 101, 103, 105, "…", 382, 383, 385, 389, 392], "ζ = 1/4*": [27, 28, 49, 58, 58, 63, 64, 80, 84, 84, 87, 94, 95, 96, 102, 102, "…", 382, 382, 384, 388, 391], "ζ = 1/2": [42, 48, 63, 66, 67, 70, 71, 73, 76, 87, 87, 91, 92, 98, 98, "…", 381, 382, 383, 387, 390]}, "(0, ζ, 0)": {"ζ = 0": [0, 0, 0, 40, 43, 59, 66, 73, 86, 90, 91, 91, 94, 99, 101, 103, 105, "…", 382, 383, 385, 389, 392], "ζ = 1/4*": [27, 35, 51, 56, 61, 64, 76, 86, 87, 90, 92, 94, 96, 96, 100, "…", 384, 386, 387, 390, 392], "ζ = 1/2": [54, 54, 67, 67, 75, 75, 78, 78, 92, 92, 93, 93, 93, 93, 98, 98, 102, 102, 111, 111, 113, 113, 115, 115, 117, 117, 119, 119, 120, 120, "…", 346, 346, 382, 382, 384, 384, 390, 390, 391, 391]}, "(0, 0, ζ)": {"ζ = 0": [0, 0, 0, 40, 43, 59, 66, 73, 86, 90, 91, 91, 94, 99, 101, 103, 105, "…", 382, 383, 385, 389, 392], "ζ = 1/4*": [12, 14, 24, 34, 38, 60, 65, 76, 83, 86, 92, 93, 97, 99, 103, "…", 382, 383, 384, 390, 391], "ζ = 1/2": [23, 23, 27, 27, 45, 45, 74, 74, 82, 82, 92, 92, 100, 100, 103, 103, 107, 107, 109, 109, 109, 109, 112, 112, 115, 115, 119, 119, 120, 120, "…", 353, 353, 378, 378, 381, 381, 384, 384, 391, 391]}}, "density_of_states": {"bin_width_cm-1": 20, "percent_of_modes": [0, 1, 2, 3, 8, 13, 15, 14, 4, 5, 1, 1, 4, 4, 4, 4, 6, 4, 1, 6]}, "mean_frequency_cm-1": 194, "mean_frequency_by_element_cm-1": {"Ta": 139, "S": 304}, "debye_temperature_of_the_mean_frequency_K": 372, "widest_gap_cm-1": 22, "branch_groups": [{"branches": 72, "range_cm-1": [0, 237], "kinetic_energy_percent": {"Ta": 95}}, {"branches": 28, "range_cm-1": [245, 354], "kinetic_energy_percent": {"S": 89, "Ta": 11}}, {"branches": 8, "range_cm-1": [376, 392], "kinetic_energy_percent": {"S": 93}}], "zero_point_energy_meV_per_atom": 36.0, "vibrational_free_energy_meV_per_atom": {"50 K": 36, "100 K": 32, "200 K": 15, "298 K": -12, "600 K": -138, "1000 K": -365}, "vibrational_entropy_J_per_K_mol_atoms": {"50 K": 2.9, "100 K": 10.0, "200 K": 22.4, "298 K": 31.1, "600 K": 47.8, "1000 K": 60.3}, "isochoric_heat_capacity_J_per_K_mol_atoms": {"50 K": 6.5, "100 K": 14.3, "200 K": 20.8, "298 K": 22.9, "600 K": 24.4, "1000 K": 24.7}, "isochoric_specific_heat_at_298_K_J_per_g_K": 0.174, "mean_on_site_force_constant_N_per_m": {"Ta": 237, "S": 185}, "rms_displacement_along_one_axis_at_298_K_Å": {"Ta": 0.06, "S": 0.071}, "rms_displacement_along_one_axis_at_0_K_Å": {"Ta": 0.028, "S": 0.045}, "rms_displacement_by_axis_at_298_K_Å": {"Ta": {"a": 0.056, "b": 0.061, "c": 0.062}, "S": {"a": 0.065, "b": 0.074, "c": 0.072}}}, "ground_state": {"method": "r²SCAN", "program": "dft", "energy_above_hull_meV_per_atom": 27, "magnetic_order": "none"}, "notes_on_the_results": {"notes": ["The zone's boundary is listed only where a wave doubles the cell. The softest mode there has 92% of its kinetic energy on Ta, and moves the atoms mostly along b.", "The remaining notes are on the crystal's structure and ground state.", "An estimate puts this formula's other structure higher. It rests on a stored DFT result in the DFT code's r²SCAN+rVV10, shifted by a fit to the scale of the DFT code's r²SCAN. Only the shift depends on a structure that a learned potential relaxed."]}, "run_times": {"this_property": ["r²SCAN single point, 132 runs: from 32 s (36 atoms, 64 k-points) to 2.7 min (72 atoms, 32 k-points) on 16 vCPUs (AMD EPYC), summing to 4.0 h.", "phonopy, phonon spectrum and thermal properties from given force constants (36 atoms): 2 s on 4 vCPUs (AMD EPYC).", "phonopy, phonon density of states from given force constants (36 atoms): 2 s on 4 vCPUs (AMD EPYC).", "phonopy, phonon dispersion from given force constants (36 atoms): 2 s on 4 vCPUs (AMD EPYC).", "Together these used 65 vCPU-hours."]}}